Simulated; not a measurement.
{"formula": "RbAuI2Br2", "space_group": "P2_1/c", "property": "Mössbauer parameters", "of": {"nucleus": "197Au"}, "method": {"name": "r²SCAN+rVV10", "program": "dft", "known_error": "Those of linear gold(I) were 11 to 38% too small, and those of square-planar gold(III) up to 1.9 mm/s off, most of all where the measured one is near zero."}, "notes": ["Spin–orbit coupling is left out, which can move the gradients at and beside Au and I. In our tests it moved some heavy elements' by next to nothing, and Bi's in Bi₂Se₃ by over half.", "The remaining notes are on the crystal's structure and ground state.", "In our tests on compounds of Rh, Ir, Pd, Pt or Au with oxygen or a halogen, the gap in r²SCAN+rVV10 was typically 30 to 50% narrower than HSE06's, which may itself be too wide.", "With spin–orbit coupling a gap in r²SCAN+rVV10 is usually too narrow, so it needn't be nearer the real one than the gap without."], "values": {"sites": {"Au": {"isomer_shift_mm_per_s": null, "quadrupole_splitting_mm_per_s": 0.91, "Vzz_1e21_V_per_m2": 8.43, "asymmetry": 0.35, "Vzz_axis": "at 90° to its shortest bond (to Br)"}}}, "structure": {"cell": {"a": 7.464, "b": 6.369, "c": 10.419, "beta": 120.15}, "sites": [["Rb", "2a", 0, 0, 0], ["Au", "2d", 0.5, 0, 0.5], ["I", "4e", 0.4521, 0.1776, 0.8228], ["Br", "4e", 0.1208, 0.5328, 0.8769]], "relaxed_in": "r²SCAN+rVV10", "starting_structure": "a calculated one, made by putting other elements into a structure from the Materials Project or the Crystallography Open Database and relaxing it with the learned potential PET-OMat"}, "ground_state": {"method": "r²SCAN+rVV10", "program": "dft", "energy_above_hull_meV_per_atom": 0, "magnetic_order": "none"}, "notes_on_the_results": {"notes": ["The parameters are for atoms at rest. Velocities are for the γ ray of 77.3 keV. The splitting has the sign of eQVzz, for the ground level's tabulated quadrupole moment Q of +547 mb (Stone, IAEA, INDC(NDS)-0833, 2021).", "At Au the isomer shift comes out as +0.66 mm/s.", "By Löwdin's projections in the DFT code, Au's d orbitals hold 9.45 electrons, and dxy + dx²−y² − (dxz + dyz)/2 − dz² is −0.42, with z along the axis of Vzz. These counts move charge from anions to cations, so they compare only between sites with like neighbours, and to about 0.03 electron. A positive imbalance makes Vzz more positive, but uneven p orbitals, which aren't counted, often outweigh it.", "The isomer shift is against a source in Pt, from the density at the nucleus by a straight line that is fitted to the measured shifts of 12 sites. It misses those by nearly a fifth of their range, so the shift isn't given as a value."]}, "run_times": {"this_property": ["r²SCAN+rVV10 single point with electric field gradients (12 atoms, 90 k-points): 30 s on 4 vCPUs (Intel Xeon).", "r²SCAN+rVV10 single point (12 atoms, 90 k-points): 16 s on 16 vCPUs (Intel Xeon).", "Together these used 6.3 vCPU-minutes."]}}